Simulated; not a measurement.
{"formula": "LiHg2IO6", "space_group": "R-3", "property": "relaxed structure and formation energy", "method": {"name": "r²SCAN", "program": "our DFT code", "known_error": "On oxides and halides in our tests, it missed measured formation enthalpies by 0.07 eV per atom and volumes by 1% on average. Its competing phases and elements may have used any of our builds. Put on one zero, their energies agreed within 0.13 meV per atom in nine of ten, but about one magnetic run in fifty ended in another state."}, "notes": ["A learned potential took the relaxation's first steps, and DFT finished it. No distortion of lower symmetry was looked for, except any that an order of spins or orbitals brings, so the crystal may be unstable against one.", "The values with spin–orbit coupling rest on a further run, with no atom moved. All the others leave it out. In our tests on six compounds, our DFT code and VASP differed by 0.01 eV per atom on average in the coupling's effect on the formation energy.", "The hull is built from a list of measured and predicted phases of these elements, in the same method. Most of those were relaxed by a learned potential and then loosely by DFT, which in a few left the potential's cell as it was.", "The formation energy is relative to bcc Li, solid Hg, solid I₂ and O₂ molecules.", "Our list of phases has no other structure of this formula, so none was compared.", "The gap in r²SCAN is typically 20 to 30% too narrow, by our tests."], "structure": {"cell": {"a": 5.523, "c": 13.761}, "sites": [["Li", "3a", 0, 0, 0], ["Hg", "6c", 0, 0, 0.2506], ["I", "3b", 0, 0, 0.5], ["O", "18f", 0.0301, 0.418, 0.2462]], "relaxed_in": "r²SCAN", "before_relaxation": {"source": "a calculated one from the Alexandria database", "space_group": "R-3", "cell": {"a": 5.614, "c": 14.03}, "sites": [["Li", "3a", 0, 0, 0], ["Hg", "6c", 0, 0, 0.2503], ["I", "3b", 0, 0, 0.5], ["O", "18f", 0.0316, 0.4171, 0.246]]}}, "values": {"formation_energy_eV_per_atom": -0.668, "energy_above_hull_meV_per_atom": 0, "cohesive_energy_eV_per_atom": 2.75, "band_gap_eV": 1.15, "gap_is_direct": true, "least_direct_gap_eV": 1.15, "density_g_per_cm3": 8.65, "volume_Å3_per_atom": 12.12, "magnetic_order": "none", "formation_energy_with_spin_orbit_eV_per_atom": -0.653, "band_gap_with_spin_orbit_eV": 1.06, "least_direct_gap_with_spin_orbit_eV": 1.06, "dimensions_of_bonding": 3, "is_polar": false, "nearest_neighbours_Å": {"I–O": 1.89, "Li–O": 2.18, "Hg–O": 2.23}, "neighbours": {"Li": "6 O at 2.18 Å [LiO₆ octahedron]", "Hg": "6 O (3 at 2.23 and 3 at 2.80 Å) [HgO₃ trigonal plane; 3 more O at 2.89 Å]", "I": "6 O at 1.89 Å [IO₆ octahedron]", "O": "1 I at 1.89 Å, 1 Li at 2.18 Å and 2 Hg at 2.23 and 2.80 Å"}, "shortest_distances_of_other_pairs_Å": {"Li–Hg": 3.39, "Hg–Hg": 3.92}, "lowest_mixture_of_other_formulas": [{"formula": "LiIO3", "space_group": "P4_2/n", "share_of_atoms": 0.5, "formation_energy_eV_per_atom": -1.0, "structure_is_from": "the Materials Project"}, {"formula": "HgO", "space_group": "Pnma", "share_of_atoms": 0.4, "formation_energy_eV_per_atom": -0.403, "structure_is_from": "the Materials Project"}, {"formula": "O2", "space_group": "C2/m", "share_of_atoms": 0.1, "formation_energy_eV_per_atom": -0.028, "structure_is_from": "the Materials Project"}], "energy_above_that_mixture_meV_per_atom": -4}, "notes_on_the_results": {"notes": ["Through its 6 O, Li shares edges with 6 Hg, and corners with 6 I. Through its 6 O, Hg shares a face with 1 I, edges with 3 Li and 3 Hg, and corners with 3 I. Through its 6 O, I shares faces with 2 Hg, and corners with 6 Li and 6 Hg.", "The relaxed crystal is itself among the listed phases, one built by analogy with a form of LiMg₂IO₆.", "No moments survive from a start with parallel spins.", "The band gap is direct, at Γ."]}, "run_times": {"relaxation_and_ground_state": ["The learned potential PET-MAD, first guess at the structure, which DFT may not use (10 atoms): 8 s on 4 vCPUs (AMD EPYC).", "Our DFT code, r²SCAN single point, 3 runs (10 atoms): from 9 s (4×4×4 k-mesh) to 20 s (7×7×7 k-mesh) on 4 vCPUs (Intel Xeon), summing to 39 s.", "Our DFT code, r²SCAN relaxation (10 atoms, 4×4×4 k-mesh, 6 steps): 15 s on 4 vCPUs (Intel Xeon).", "Our DFT code, r²SCAN single point with band energies, 2 runs (10 atoms, 4×4×4 k-mesh): 8 s (bands at 3 k-points) and 18 s (bands at 88 k-points) on 4 vCPUs (Intel Xeon).", "Our DFT code, r²SCAN+SOC single point with band energies (10 atoms, 4×4×4 k-mesh, bands at 7 k-points): 19 s on 4 vCPUs (Intel Xeon).", "Together these used 7.1 vCPU-minutes."]}}